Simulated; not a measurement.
{"formula": "Li2MnUSe4", "space_group": "P2/m", "property": "effective masses", "method": {"name": "r²SCAN without spin–orbit coupling or phonons, as the bare bands' conductivity masses, averaged over each edge's carriers at 300 K", "program": "The DFT code and BoltzTraP2 26.3.1"}, "notes": ["A carrier's mass is the harmonic mean over directions.", "The distance to the next band is the least at one k-point, among the states within 0.1 eV of the edge.", "A density-of-states mass is that of one band with both spins which would hold as many carriers.", "The moments are held in their order, which a real crystal may have lost at 300 K. Another order, even of nearly the same energy, can halve or double a heavy mass.", "Values are capped at 50 mₑ. A heavier mass is only rough, and the interpolation's noise can make it far too light.", "In reality an actinide's 5f bands are much changed by spin–orbit coupling and by correlation, which are left out, so the figures for any edge that is made of them are only a rough guide.", "Coordinates of k are in the reciprocal axes of the conventional cell.", "The remaining notes are on the crystal's structure and ground state.", "A partly filled 5f shell has several states in r²SCAN, and a calculation can end in one that is up to 0.1 eV per atom above the lowest, with another gap and another ranking of the magnetic orders.", "The ground state's moments on uranium are the spins alone, without the orbital moments that spin–orbit coupling brings. The real moments on uranium, and their order, may be quite different, or they may vanish.", "r²SCAN puts the filled 5f levels of uranium too high and the empty ones too low, so the real gap may be much wider than r²SCAN's.", "r²SCAN can choose the wrong magnetic order, or give one to a crystal that really has none."], "caution": "Some of these results are doubtful; see the notes after them.", "structure": {"cell": {"a": 6.764, "b": 4.028, "c": 6.842, "beta": 108.97}, "sites": [["Li", "1a", 0, 0, 0], ["Li", "1e", 0.5, 0.5, 0], ["Mn", "1f", 0, 0.5, 0.5], ["U", "1g", 0.5, 0, 0.5], ["Se", "2m", 0.2375, 0, 0.7392], ["Se", "2n", 0.2424, 0.5, 0.2442]], "relaxed_in": "r²SCAN", "starting_structure": "a calculated one from the Alexandria database"}, "values": {"electron_mass_mₑ": 4.4, "electron_masses_by_direction_mₑ": {"along b": 2.8, "along a": 3.1, "normal to the ab plane": "over 50"}, "electron_density_of_states_mass_mₑ": 4.2, "effective_density_of_conduction_states_at_300_K_per_cm3": 2.1e+20, "conduction_bottom_at": "zone-boundary point k = (0, 0.5, 0)", "distance_to_the_next_conduction_band_of_its_spin_eV": 0.17, "distance_to_the_conduction_bottom_of_the_other_spin_eV": 0.61, "hole_mass_mₑ": 1.8, "hole_masses_by_direction_mₑ": {"along b": 0.64, "along [101]": 9.9, "at 2° from [10−1]": "over 50"}, "hole_density_of_states_mass_mₑ": 3.7, "effective_density_of_valence_states_at_300_K_per_cm3": 1.8e+20, "valence_top_at": "zone-boundary point k = (0.5, 0, 0)", "distance_to_the_next_valence_band_of_its_spin_eV": 0.28, "distance_to_the_valence_top_of_the_other_spin_eV": 1.26}, "ground_state": {"method": "r²SCAN", "program": "dft", "energy_above_hull_meV_per_atom": 17, "magnetic_order": "ferromagnetic"}, "notes_on_the_results": {"notes": ["Electrons, whose edge lies at the zone-boundary point k = (0, 0.5, 0): 2.83 mₑ along b, 3.13 along a and 95 normal to the ab plane, with a harmonic mean of 4.38. Their density-of-states mass, that of one band with both spins which would hold as many carriers as all their valleys do, is 4.15 mₑ. At the edge's own wavevector, the next band of its spin lies 0.26 eV higher. Among the states within 0.1 eV of the edge, that vertical distance falls to about 0.17 eV. The other spin's edge lies about 0.61 eV higher.", "Holes, whose edge lies at the zone-boundary point k = (0.5, 0, 0): 0.64 mₑ along b, 9.94 along [101] and over 99 at 2° from [10−1], with a harmonic mean of 1.80. Their density-of-states mass, that of one band with both spins which would hold as many carriers as all their valleys do, is 3.73 mₑ. At the edge's own wavevector, the next band of its spin lies 0.50 eV lower. Among the states within 0.1 eV of the edge, that vertical distance falls to about 0.28 eV. The other spin's edge lies about 1.26 eV lower.", "HSE06 puts the conduction bottom at Γ, so the electrons' masses may differ from these.", "HSE06 puts the valence top near k = (0.33, 0.2, 0.33), so the holes' masses may differ from these.", "The gap of these bands, 0.49 eV, is well under HSE06's, 1.73, so their edges may be other states than the real ones, or have other shapes.", "The real crystal may be a metal, without these band edges."], "on_the_method": {"known_error": "We have no test on magnets or on bands as narrow as its electrons', whose masses depend strongly on the functional, and whose real carriers often hop as small polarons."}}, "run_times": {"this_property": ["r²SCAN single point with band energies, 6 runs (8 atoms, 240 k-points, spin-polarised): from 10 s (bands at 1 k-point) to 36 s (bands at 255 k-points) on 16 vCPUs, summing to 2.3 min.", "BoltzTraP2, band interpolation and Boltzmann transport (8 atoms, 6 bands, 594 irreducible k-points): 7 s on 4 vCPUs (AMD EPYC).", "Together these used 38 vCPU-minutes."]}}